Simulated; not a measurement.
{"formula": "Tl2NiCl8", "space_group": "C2/m", "property": "relaxed structure and formation energy", "method": {"name": "r²SCAN+U+rVV10 (U = 2.4 eV on Ni)", "program": "our DFT code", "known_error": "On oxides and halides with a U in our tests, it missed measured formation enthalpies by 0.03 eV per atom and volumes by 2% on average. Its competing phases and elements may have used any of our builds. Put on one zero, their energies agreed within 0.13 meV per atom in nine of ten, but about one magnetic run in fifty ended in another state."}, "notes": ["The values with spin–orbit coupling rest on a further run, with no atom moved and the spins started along c. All the others leave it out. In our tests on six compounds, our DFT code and VASP differed by 0.01 eV per atom on average in the coupling's effect on the formation energy.", "The hull is built from a list of measured and predicted phases of these elements, in the same method. Most of those were relaxed by a learned potential and then loosely by DFT, which in a few left the potential's cell as it was.", "The energies of the metals with a U, and of O₂, F₂ and Cl₂, each have a shift that is fitted to measured formation enthalpies.", "A label such as Cl1 counts that element's sites, in the structure's order.", "The formation energy is relative to hcp Tl, Ni's fitted energy and Cl₂'s fitted energy.", "Its gap is called direct or indirect in the zone of the magnetic cell, which is twice as large as the crystal's primitive cell and folds its bands.", "In our tests on five chlorides and bromides, the gap in r²SCAN with a U was up to 1.5 eV too narrow.", "r²SCAN+U+rVV10 can choose the wrong magnetic order, or give one to a crystal that really has none."], "caution": "Some of these results are doubtful; see the notes after them.", "structure": {"cell": {"a": 11.724, "b": 7.765, "c": 6.172, "beta": 90.45}, "sites": [["Tl", "4g", 0, 0.2603, 0], ["Ni", "2c", 0, 0, 0.5], ["Cl", "4i", 0.1248, 0, 0.195], ["Cl", "4i", 0.37, 0, 0.8359], ["Cl", "8j", 0.1168, 0.2217, 0.6666]], "relaxed_in": "r²SCAN+U+rVV10 (U = 2.4 eV on Ni)", "before_relaxation": {"source": "a guess, made by putting other elements into another crystal's structure, and relaxing or resizing it with learned potentials", "space_group": "C2/c", "cell": {"a": 18.182, "b": 8.455, "c": 12.35, "beta": 130.35}, "sites": [["Tl", "8f", 0.0572, 0.2475, 0.0171], ["Ni", "4e", 0, 0.0101, 0.25], ["Cl", "8f", 0.0858, 0.2244, 0.2427], ["Cl", "8f", 0.0869, 0.1938, 0.7344], ["Cl", "8f", 0.1301, 0.0001, 0.0055], ["Cl", "8f", 0.1331, 0.4948, 0.0523]]}}, "values": {"formation_energy_eV_per_atom": -0.889, "energy_above_hull_meV_per_atom": 15, "band_gap_eV": 2.2, "gap_is_direct": true, "least_direct_gap_eV": 2.2, "density_g_per_cm3": 4.44, "volume_Å3_per_atom": 25.54, "magnetic_order": "antiferromagnetic", "kind_of_order_is_decided_in_this_method": false, "net_moment_μB_per_formula_unit": 0.0, "formation_energy_with_spin_orbit_eV_per_atom": -0.874, "band_gap_with_spin_orbit_eV": 2.22, "dimensions_of_bonding": 2, "is_polar": false, "nearest_neighbours_Å": {"Ni–Cl": 2.39, "Tl–Cl": 2.5}, "neighbours": {"Tl": "6 Cl (2 at 2.50, 2 at 2.61 and 2 at 2.77 Å) [TlCl₆ octahedron, uneven bonds, angles 81 to 95°]", "Ni": "6 Cl (2 at 2.39 and 4 at 2.42 Å) [NiCl₆ octahedron]", "Cl1": "1 Ni at 2.39 Å and 2 Tl at 2.77 Å", "Cl2": "2 Tl at 2.61 Å (91° apart)", "Cl3": "1 Ni at 2.42 Å and 1 Tl at 2.50 Å (Ni–Cl–Tl 97°)"}, "shortest_distances_of_other_pairs_Å": {"Tl–Ni": 3.69, "Tl–Tl": 3.72}, "lowest_mixture_of_other_formulas": [{"formula": "TlCl3", "space_group": "C2/m", "share_of_atoms": 0.727, "formation_energy_eV_per_atom": -0.855, "structure_is_from": "the Materials Project"}, {"formula": "NiCl2", "space_group": "R-3m", "share_of_atoms": 0.273, "formation_energy_eV_per_atom": -1.039, "structure_is_from": "the Materials Project"}], "energy_above_that_mixture_meV_per_atom": 15}, "notes_on_the_results": {"notes": ["DFT reaches this structure both by itself and after a learned potential has taken the relaxation's first steps. No distortion of lower symmetry was looked for, except any that an order of spins or orbitals brings, so the crystal may be unstable against one.", "The lowest orders that were compared lie within 1 meV per magnetic atom of each other, so in this method the crystal would order only below about 10 K, if at all, unless other pairs of spins couple more strongly.", "The crystal's relaxation began in space group C2/c with 22 atoms in the primitive cell, and ended within 0.03 Å of the higher symmetry of space group C2/m.", "Through its 6 Cl, Tl shares edges with 2 Tl and 2 Ni. Through its 6 Cl, Ni shares edges with 4 Tl.", "The strongest bonds, judged by their lengths, form layers, and the shortest contact between those is Cl–Cl at 3.58 Å.", "No other structure of this formula was found to lie lower.", "The magnetic order is undecided, since the lowest states are too close to rank with confidence.", "Occupations of the d shells' natural orbitals, out of 1 for each spin, with U = 2.4 eV on Ni: Ni, majority 1.00 × 5 and minority 1.00, 0.99 × 2, 0.18, 0.17."]}, "run_times": {"relaxation_and_ground_state": ["The learned potential PET-OMat, first guess at the structure, which DFT may not use (22 atoms): 14 s on 4 vCPUs (AMD EPYC).", "Our DFT code, r²SCAN+U+rVV10 single point, 16 runs (spin-polarised): from 4 s (22 atoms, 16 k-points, light settings) to 15 s (44 atoms, 18 k-points, light settings) on 16 vCPUs (AMD EPYC), summing to 2.3 min.", "Our DFT code, r²SCAN+U+rVV10 single point (22 atoms, 16 k-points, light settings): 9 s on 4 vCPUs (AMD EPYC).", "Our DFT code, r²SCAN+U+rVV10 relaxation, 9 runs (spin-polarised): from 7 s (22 atoms, 18 k-points, 2 steps) to 40 s (44 atoms, 48 k-points, 2 steps) on 16 vCPUs (AMD EPYC), summing to 2.9 min.", "Our DFT code, r²SCAN+U+rVV10 single point with band energies, 3 runs (22 atoms, spin-polarised): from 10 s (16 k-points, bands at 10 k-points) to 39 s (75 k-points, bands at 35 k-points) on 16 vCPUs (AMD EPYC), summing to 80 s.", "Our DFT code, r²SCAN+U+rVV10+SOC single point with band energies (22 atoms, 16 k-points, bands at 10 k-points): 21 s on 16 vCPUs (AMD EPYC).", "Together these used 1.9 vCPU-hours."]}}